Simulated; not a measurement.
{"formula": "HgCd3Te4", "space_group": "P-4m2", "property": "point defect", "of": {"defect": "Cd vacancy", "site": ["Cd", "2f", 0.5, 0.5, 0.2501]}, "method": {"name": "HSE06 supercell at one k-point, with the atoms held where r²SCAN+rVV10 left them after a search in PBEsol, and corrected for its size", "program": "VASP 6.6.1, with our DFT code for the band gap and the permittivities, and pydefect 0.10.1 for the correction", "known_error": "This sort of defect wasn't checked systematically, but donors' levels deeper than 0.1 eV were 0.3 eV from measured ones on average, and anion vacancies' 0.5 eV; it binds localised holes less deeply than our study in r²SCAN, by up to 2 eV in the widest gaps."}, "notes": ["Charges from +4 to −2 were calculated, in a supercell of 48 atoms whose images lie 10.3 Å apart. There, at one mean-value k-point, away from Γ, VASP relaxed 34 defect structures with PBEsol, and then, with r²SCAN+rVV10, the best at each charge that the defect held. A relaxation stops, often at its first step in the second functional, once it is predicted to gain under 4 meV more in the first or 8 meV in the second, and that gain is counted. One that runs out of steps may have up to 50 meV left. The size correction (after Kumagai and Oba) uses a static permittivity of 12.3 to 13.4 by axis. Of two sites it is on the one that is lowest at a charge of −2, by 0.11 eV in PBEsol. Its other charges were started only there, and on another site its levels may differ.", "At a charge of 0 or above, the vacancy's holes can bond the anions around it in many ways. So further starting structures brought those anions together, or moved one towards the empty site. The most promising new structures, if any, were also relaxed in r²SCAN+rVV10, and count where it finds them clearly lower. A still lower one isn't ruled out.", "The remaining notes are on the crystal's structure and ground state.", "The ground state's two gaps alone don't show whether spin–orbit coupling has inverted the bands.", "Without spin–orbit coupling, a narrow gap in r²SCAN+rVV10 of a compound of Sb, Te, Hg or Tl can be too wide as well as too narrow.", "With spin–orbit coupling a gap in r²SCAN+rVV10 is usually too narrow, unless the bands are inverted, so it needn't be nearer the real one than the gap without."], "caution": "Some of these results are doubtful; see the notes after them.", "structure": {"cell": {"a": 4.611, "c": 13.03}, "sites": [["Hg", "1a", 0, 0, 0], ["Cd", "1d", 0, 0, 0.5], ["Cd", "2f", 0.5, 0.5, 0.2501], ["Te", "2g", 0, 0.5, 0.1256], ["Te", "2g", 0, 0.5, 0.625]], "relaxed_in": "r²SCAN+rVV10", "starting_structure": "a calculated one from the Alexandria database"}, "values": {"host_band_gap_eV": 1.11, "stable_charges": [2, 0, -2], "transition_levels": [{"charges": "+2/0", "above_valence_band_eV": 0.36, "below_conduction_band_eV": 0.76}, {"charges": "0/-2", "above_valence_band_eV": 0.45, "below_conduction_band_eV": 0.66}]}, "ground_state": {"method": "r²SCAN+rVV10", "program": "our DFT code", "energy_above_hull_meV_per_atom": 3, "magnetic_order": "none"}, "notes_on_the_results": {"notes": ["VASP then ran HSE06 on seven of the defect's structures and on the perfect cell, with the atoms held. Those are the states that were stable in r²SCAN or might become so, and the hybrid hasn't tested any other charge. The valence-band top is the perfect cell's highest level, moved by r²SCAN's step from its k-point to the true top, and the gap of 1.1 eV is HSE06's by our DFT code. These values leave out spin–orbit coupling, which narrows the ground state's gap by 0.25 eV.", "A hybrid can put a charge's structures and spins in another order than r²SCAN+rVV10 does, and tends to favour bonds between anions. So any other one that r²SCAN+rVV10 had relaxed was to be repeated too, if by r²SCAN+rVV10's differences of energy it would come within 0.2 eV of being stable in HSE06, within 0.5 eV at a charge that HSE06 hadn't yet run, or within 0.8 eV where it has more such bonds than r²SCAN+rVV10's choice. That added two runs, at a charge of +2 and +1, but none of them changes the stable states.", "As the Fermi level rises through the gap, the defect's charge goes from +2 to 0, then −2. (+2/0) lies 0.36 eV above the valence-band top and 0.76 eV below the conduction-band bottom. It takes more than one electron at once (negative U), and there the charge +1 lies 0.48 eV higher. (0/−2) lies 0.45 eV above the valence-band top and 0.66 eV below the conduction-band bottom. It takes more than one electron at once (negative U), and there the charge −1 lies 0.15 eV higher.", "Counting from the valence-band top, the study from r²SCAN+rVV10's energies, in the same gap, has (+2/0) at 0.16 eV; (0/−1) at 0.32 eV; (−1/−2) at 0.34 eV. That study's energy at a charge of −1 isn't plain r²SCAN's, whose self-interaction tends to spread a carrier. The trapped hole's energy is taken from its orbital, as calculated in the same structure without that carrier.", "At a charge of −2, its 4 nearest Te (at first 2.82 Å away) move about 0.3 Å inwards. At a charge of 0, one Te atom nearby moves 1.0 Å towards the site, and then has 1 Te at 2.83 Å, 1 Hg at 2.84 Å and 1 Cd at 2.88 Å, while one other Te atom moves 0.8 Å towards the site. At a charge of +2, one Te atom nearby moves 3.4 Å, into the empty site, and then has 3 Te at 2.88 to 2.96 Å.", "With self-interaction taken out, the study in r²SCAN traps a hole 0.34 eV from the valence-band top, at a charge of −1. Methods can differ by half an eV or more on such a carrier, even on one structure.", "At a charge of +2 it has in effect become Te on Cd's site beside a vacancy of Te. No barrier to that change was calculated, so a plain vacancy may persist, with other levels. Only the nearest neighbours are listed, so longer bonds may be left out."]}, "run_times": {"this_property": ["Our DFT code, r²SCAN single point, 2 runs (8 atoms): 8 s (32 k-points) and 12 s (128 k-points) on 4 vCPUs (AMD EPYC).", "Our DFT code, r²SCAN single point with band energies, 3 runs (8 atoms): from 11 s (100 k-points, bands at 3 k-points) to 29 s (100 k-points, bands at 63 k-points) on 4 vCPUs (AMD EPYC), summing to 52 s.", "Our DFT code, HSE06 single point (8 atoms, 50 k-points): 45 s on 16 vCPUs (AMD EPYC).", "Our DFT code, r²SCAN DFPT Γ-point phonons, permittivity and Born charges with their ground state (8 atoms, 128 k-points, further k-points of its own for the field's response): 83 s on 16 vCPUs (AMD EPYC).", "pydefect, finite-size charge corrections, 44 runs: 2 to 5 s each on 4 vCPUs, summing to 1.9 min.", "Its runs, timed or not, include those on the perfect crystal, and the semilocal search for the defect's structures."]}}